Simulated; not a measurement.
{"material": "Si₀.₆₅₆₂₅Ge₀.₃₄₃₇₅/Si₀.₈₄₃₇₅Ge₀.₁₅₆₂₅ on Si(001)", "family": "junctions of silicon, germanium and tin", "design": {"substrate": "Si", "face": "001", "first": "Si0.65625Ge0.34375", "second": "Si0.84375Ge0.15625"}, "junction": "Si₀.₆₅₆₂₅Ge₀.₃₄₃₇₅/Si₀.₈₄₃₇₅Ge₀.₁₅₆₂₅ on Si(001)", "substrate": "Si", "face": "001", "method": "VASP. Each layer is strained to the substrate's lattice and relaxed in r²SCAN+rVV10. Its band edges are HSE06's, plus the shift that spin–orbit coupling gives the valence edge in r²SCAN. A superlattice of the two, relaxed in r²SCAN, lines them up. An alloy's conduction edge is the centre of its lowest unfolded valley. Its valence edge comes from the centre of its cell's three top levels, split again by the standard three-band formula, with its parents' calculated splitting under this strain and the cell's own strength of spin–orbit coupling.", "check_against_measurements": {"summary": "Against 19 measured junctions on (001), the barrier for holes missed by 0.10 eV on average, which passed narrowly. Most were measured by only one laboratory each, 17 have pure silicon as one side, and only three differ in tin, by up to 10%. The four barriers for electrons all join silicon to alloys with at most 35% germanium, so those in germanium-rich or tin alloys are unchecked, as are junctions of germanium with its tin alloys, the (110) face and the gaps.", "properties": {"barrier for holes": {"bar": "met", "least_change_taken_as_resolved": "0.2 eV"}, "barrier for electrons": {"bar": "missed, with only four measured junctions against the six needed, though those were 0.05 eV off on average", "least_change_taken_as_resolved": "0.2 eV"}}}, "limits": "The atoms are at rest and the interfaces abrupt. Each layer is taken as coherent and uniform, whether or not it could be grown so. This method's gaps are mostly too small, by up to about 0.3 eV in cubic III–V compounds, 0.5 in cubic II–VI ones and 0.9 in ZnO, so it can close a narrow gap that is really open. Against the centre of the top levels in cells of 256 atoms, in r²SCAN without spin–orbit coupling, an alloy's valence edge was mostly within 0.04 eV, but up to 0.12 too low in alloys of very unlike anions, whose highest, partly localised level lay up to 0.18 above it. The small cell also mixes the valleys, so the conduction edge can lie 0.3 eV above the cell's lowest level, and is then uncertain by about 0.1.", "definition": "A barrier is the step in energy that a carrier meets in passing from the first layer into the second, as the mean of the superlattice's two interfaces. For electrons it is the second layer's conduction edge less the first's, and for holes the first layer's valence edge less the second's.", "barriers_eV": {"HSE06": {"electrons": -0.07, "holes": 0.18}, "HSE06 with spin–orbit coupling": {"electrons": -0.07, "holes": 0.196}}, "alignment_as_calculated": "of type II, with electrons in the second layer and holes in the first, whose edges lie 0.81 eV apart, though its smaller barrier is near enough to zero for the method's error to change the type", "first_layer": {"material": "Si0.65625Ge0.34375", "cell": "one special quasirandom structure of 32 atoms", "unstrained_a_by_Vegards_law_A": 5.507, "mean_strain_in_plane_percent": -1.36, "strain_along_growth_axis_percent": 0.82, "mean_tensile_stress_in_plane_GPa": -2.2, "mean_bond_lengths_A": {"Ge–Ge": 2.421, "Si–Ge": 2.379, "Si–Si": 2.346}, "band_gap_eV": {"HSE06": 0.922, "HSE06 with spin–orbit coupling": 0.875}, "HSE06_valleys_above_conduction_edge_eV": {"Δ": [0.0, 0.0, 0.18], "X": [0.13, 0.13, 0.27], "L": [0.77, 0.76, 0.75, 0.77], "Γ": [2.11]}, "splitting_of_top_two_valence_bands_from_its_parents_under_this_strain_eV": 0.068, "small_cells_own_highest_level_above_the_valence_edge_eV": -0.002, "structure_before_relaxing": {"cell_A": [[7.682, 0.0, 0.0], [0.0, 7.682, 0.0], [0.0, 0.0, 11.157]], "symbols": ["Si", "Si", "Si", "Ge", "Si", "Si", "Si", "Si", "Ge", "Ge", "Ge", "Si", "Ge", "Si", "Si", "Si", "Si", "Ge", "Ge", "Si", "Si", "Si", "Si", "Ge", "Ge", "Si", "Ge", "Si", "Si", "Si", "Ge", "Si"], "positions_A": [[0.0, 0.0, 0.697], [1.92, 0.0, 2.092], [1.92, 1.92, 3.487], [0.0, 1.92, 4.881], [0.0, 0.0, 6.276], [1.92, 0.0, 7.67], [1.92, 1.92, 9.065], [0.0, 1.92, 10.46], [0.0, 3.841, 0.697], [1.92, 3.841, 2.092], [1.92, 5.762, 3.487], [0.0, 5.762, 4.881], [0.0, 3.841, 6.276], [1.92, 3.841, 7.67], [1.92, 5.762, 9.065], [0.0, 5.762, 10.46], [3.841, 0.0, 0.697], [5.762, 0.0, 2.092], [5.762, 1.92, 3.487], [3.841, 1.92, 4.881], [3.841, 0.0, 6.276], [5.762, 0.0, 7.67], [5.762, 1.92, 9.065], [3.841, 1.92, 10.46], [3.841, 3.841, 0.697], [5.762, 3.841, 2.092], [5.762, 5.762, 3.487], [3.841, 5.762, 4.881], [3.841, 3.841, 6.276], [5.762, 3.841, 7.67], [5.762, 5.762, 9.065], [3.841, 5.762, 10.46]]}, "structure_after_relaxing": {"cell_A": [[7.682, 0.0, 0.0], [0.0, 7.682, 0.0], [0.0, 0.0, 11.105]], "symbols": ["Si", "Si", "Si", "Ge", "Si", "Si", "Si", "Si", "Ge", "Ge", "Ge", "Si", "Ge", "Si", "Si", "Si", "Si", "Ge", "Ge", "Si", "Si", "Si", "Si", "Ge", "Ge", "Si", "Ge", "Si", "Si", "Si", "Ge", "Si"], "positions_A": [[0.033, 0.007, 0.662], [1.925, 0.021, 2.061], [1.949, 1.885, 3.474], [0.029, 1.89, 4.866], [0.002, -0.021, 6.277], [1.921, -0.007, 7.635], [1.9, 1.914, 8.992], [0.001, 1.896, 10.369], [-0.017, 3.835, 0.662], [1.92, 3.821, 2.112], [1.921, 5.802, 3.504], [0.0, 5.789, 4.894], [0.01, 3.862, 6.278], [1.944, 3.847, 7.666], [1.927, 5.768, 9.018], [0.028, 5.786, 10.396], [3.809, -0.02, 0.678], [5.759, -0.009, 2.031], [5.731, 1.934, 3.473], [3.812, 1.915, 4.888], [3.837, 0.006, 6.261], [5.761, 0.019, 7.609], [5.782, 1.905, 8.991], [3.841, 1.891, 10.373], [3.859, 3.864, 0.68], [5.763, 3.849, 2.083], [5.761, 5.748, 3.503], [3.841, 5.765, 4.915], [3.829, 3.833, 6.262], [5.737, 3.82, 7.64], [5.755, 5.775, 9.019], [3.813, 5.79, 10.401]]}}, "second_layer": {"material": "Si0.84375Ge0.15625", "cell": "one special quasirandom structure of 32 atoms", "unstrained_a_by_Vegards_law_A": 5.466, "mean_strain_in_plane_percent": -0.62, "strain_along_growth_axis_percent": 0.35, "mean_tensile_stress_in_plane_GPa": -0.9, "mean_bond_lengths_A": {"Ge–Ge": 2.426, "Si–Ge": 2.383, "Si–Si": 2.349}, "band_gap_eV": {"HSE06": 1.032, "HSE06 with spin–orbit coupling": 1.001}, "HSE06_valleys_above_conduction_edge_eV": {"Δ": [0.0, 0.0, 0.09], "X": [0.11, 0.08, 0.19], "L": [0.95, 0.95, 0.95, 0.96], "Γ": [2.14]}, "splitting_of_top_two_valence_bands_from_its_parents_under_this_strain_eV": 0.038, "small_cells_own_highest_level_above_the_valence_edge_eV": -0.001, "structure_before_relaxing": {"cell_A": [[7.682, 0.0, 0.0], [0.0, 7.682, 0.0], [0.0, 0.0, 10.996]], "symbols": ["Si", "Si", "Si", "Si", "Si", "Si", "Si", "Si", "Si", "Si", "Si", "Ge", "Si", "Si", "Si", "Ge", "Ge", "Si", "Si", "Si", "Si", "Si", "Si", "Si", "Si", "Ge", "Si", "Si", "Si", "Si", "Si", "Ge"], "positions_A": [[0.0, 0.0, 0.687], [1.92, 0.0, 2.062], [1.92, 1.92, 3.436], [0.0, 1.92, 4.811], [0.0, 0.0, 6.185], [1.92, 0.0, 7.56], [1.92, 1.92, 8.934], [0.0, 1.92, 10.309], [0.0, 3.841, 0.687], [1.92, 3.841, 2.062], [1.92, 5.762, 3.436], [0.0, 5.762, 4.811], [0.0, 3.841, 6.185], [1.92, 3.841, 7.56], [1.92, 5.762, 8.934], [0.0, 5.762, 10.309], [3.841, 0.0, 0.687], [5.762, 0.0, 2.062], [5.762, 1.92, 3.436], [3.841, 1.92, 4.811], [3.841, 0.0, 6.185], [5.762, 0.0, 7.56], [5.762, 1.92, 8.934], [3.841, 1.92, 10.309], [3.841, 3.841, 0.687], [5.762, 3.841, 2.062], [5.762, 5.762, 3.436], [3.841, 5.762, 4.811], [3.841, 3.841, 6.185], [5.762, 3.841, 7.56], [5.762, 5.762, 8.934], [3.841, 5.762, 10.309]]}, "structure_after_relaxing": {"cell_A": [[7.682, 0.0, 0.0], [0.0, 7.682, 0.0], [0.0, 0.0, 10.97]], "symbols": ["Si", "Si", "Si", "Si", "Si", "Si", "Si", "Si", "Si", "Si", "Si", "Ge", "Si", "Si", "Si", "Ge", "Ge", "Si", "Si", "Si", "Si", "Si", "Si", "Si", "Si", "Ge", "Si", "Si", "Si", "Si", "Si", "Ge"], "positions_A": [[0.001, 0.024, 0.706], [1.9, 0.01, 2.082], [1.917, 1.923, 3.443], [0.004, 1.92, 4.811], [0.003, 0.027, 6.191], [1.924, 0.011, 7.537], [1.92, 1.921, 8.91], [0.004, 1.917, 10.282], [0.024, 3.817, 0.685], [1.923, 3.829, 2.06], [1.94, 5.758, 3.412], [0.003, 5.761, 4.809], [-0.0, 3.814, 6.185], [1.92, 3.83, 7.531], [1.916, 5.762, 8.864], [0.004, 5.765, 10.28], [3.841, 0.029, 0.702], [5.783, 0.011, 2.083], [5.765, 1.901, 3.464], [3.837, 1.917, 4.804], [3.837, 0.004, 6.17], [5.758, 0.011, 7.538], [5.762, 1.925, 8.916], [3.837, 1.94, 10.26], [3.817, 3.813, 0.679], [5.758, 3.831, 2.061], [5.741, 5.782, 3.433], [3.837, 5.765, 4.802], [3.841, 3.837, 6.164], [5.761, 3.83, 7.532], [5.766, 5.758, 8.869], [3.838, 5.74, 10.258]]}}, "superlattice_before_relaxing": {"cell_A": [[7.682, 0.0, 0.0], [0.0, 7.682, 0.0], [0.0, 0.0, 33.112]], "symbols": ["Si", "Si", "Si", "Ge", "Si", "Si", "Si", "Si", "Ge", "Ge", "Ge", "Si", "Ge", "Si", "Si", "Si", "Si", "Ge", "Ge", "Si", "Si", "Si", "Si", "Ge", "Ge", "Si", "Ge", "Si", "Si", "Si", "Ge", "Si", "Si", "Si", "Si", "Ge", "Ge", "Ge", "Ge", "Si", "Si", "Ge", "Ge", "Si", "Ge", "Si", "Ge", "Si", "Si", "Si", "Si", "Si", "Si", "Si", "Si", "Si", "Si", "Si", "Si", "Ge", "Si", "Si", "Si", "Ge", "Ge", "Si", "Si", "Si", "Si", "Si", "Si", "Si", "Si", "Ge", "Si", "Si", "Si", "Si", "Si", "Ge", "Si", "Si", "Si", "Si", "Si", "Si", "Si", "Ge", "Ge", "Si", "Si", "Si", "Si", "Ge", "Si", "Si"], "positions_A": [[0.033, 0.007, 0.662], [1.925, 0.021, 2.061], [1.949, 1.885, 3.474], [0.029, 1.89, 4.866], [0.002, 7.661, 6.277], [1.921, 7.675, 7.635], [1.9, 1.914, 8.992], [0.001, 1.896, 10.369], [7.665, 3.835, 0.662], [1.92, 3.821, 2.112], [1.921, 5.802, 3.504], [0.0, 5.789, 4.894], [0.01, 3.862, 6.278], [1.944, 3.847, 7.666], [1.927, 5.768, 9.018], [0.028, 5.786, 10.396], [3.809, 7.662, 0.678], [5.759, 7.673, 2.031], [5.731, 1.934, 3.473], [3.812, 1.915, 4.888], [3.837, 0.006, 6.261], [5.761, 0.019, 7.609], [5.782, 1.905, 8.991], [3.841, 1.891, 10.373], [3.859, 3.864, 0.68], [5.763, 3.849, 2.083], [5.761, 5.748, 3.503], [3.841, 5.765, 4.915], [3.829, 3.833, 6.262], [5.737, 3.82, 7.64], [5.755, 5.775, 9.019], [3.813, 5.79, 10.401], [0.033, 0.007, 11.766], [1.925, 0.021, 13.166], [1.949, 1.885, 14.579], [0.029, 1.89, 15.971], [7.665, 3.835, 11.767], [1.92, 3.821, 13.217], [1.921, 5.802, 14.609], [0.0, 5.789, 15.999], [3.809, 7.662, 11.783], [5.759, 7.673, 13.136], [5.731, 1.934, 14.577], [3.812, 1.915, 15.992], [3.859, 3.864, 11.784], [5.763, 3.849, 13.188], [5.761, 5.748, 14.608], [3.841, 5.765, 16.019], [0.001, 0.024, 17.363], [1.9, 0.01, 18.739], [1.917, 1.923, 20.1], [0.004, 1.92, 21.468], [0.003, 0.027, 22.848], [1.924, 0.011, 24.194], [1.92, 1.921, 25.567], [0.004, 1.917, 26.939], [0.024, 3.817, 17.342], [1.923, 3.829, 18.717], [1.94, 5.758, 20.069], [0.003, 5.761, 21.466], [7.682, 3.814, 22.842], [1.92, 3.83, 24.189], [1.916, 5.762, 25.521], [0.004, 5.765, 26.937], [3.841, 0.029, 17.359], [5.783, 0.011, 18.74], [5.765, 1.901, 20.121], [3.837, 1.917, 21.461], [3.837, 0.004, 22.827], [5.758, 0.011, 24.195], [5.762, 1.925, 25.573], [3.837, 1.94, 26.918], [3.817, 3.813, 17.336], [5.758, 3.831, 18.718], [5.741, 5.782, 20.09], [3.837, 5.765, 21.459], [3.841, 3.837, 22.821], [5.761, 3.83, 24.189], [5.766, 5.758, 25.526], [3.838, 5.74, 26.915], [0.001, 0.024, 28.334], [1.9, 0.01, 29.709], [1.917, 1.923, 31.07], [0.004, 1.92, 32.438], [0.024, 3.817, 28.312], [1.923, 3.829, 29.687], [1.94, 5.758, 31.039], [0.003, 5.761, 32.437], [3.841, 0.029, 28.33], [5.783, 0.011, 29.71], [5.765, 1.901, 31.091], [3.837, 1.917, 32.431], [3.817, 3.813, 28.306], [5.758, 3.831, 29.688], [5.741, 5.782, 31.06], [3.837, 5.765, 32.43]]}, "superlattice_after_relaxing": {"cell_A": [[7.682, 0.0, 0.0], [0.0, 7.682, 0.0], [0.0, 0.0, 33.112]], "symbols": ["Si", "Si", "Si", "Ge", "Si", "Si", "Si", "Si", "Ge", "Ge", "Ge", "Si", "Ge", "Si", "Si", "Si", "Si", "Ge", "Ge", "Si", "Si", "Si", "Si", "Ge", "Ge", "Si", "Ge", "Si", "Si", "Si", "Ge", "Si", "Si", "Si", "Si", "Ge", "Ge", "Ge", "Ge", "Si", "Si", "Ge", "Ge", "Si", "Ge", "Si", "Ge", "Si", "Si", "Si", "Si", "Si", "Si", "Si", "Si", "Si", "Si", "Si", "Si", "Ge", "Si", "Si", "Si", "Ge", "Ge", "Si", "Si", "Si", "Si", "Si", "Si", "Si", "Si", "Ge", "Si", "Si", "Si", "Si", "Si", "Ge", "Si", "Si", "Si", "Si", "Si", "Si", "Si", "Ge", "Ge", "Si", "Si", "Si", "Si", "Ge", "Si", "Si"], "positions_A": [[0.036, 0.026, 0.711], [1.939, 0.022, 2.079], [1.96, 1.887, 3.489], [0.03, 1.89, 4.87], [0.003, 7.66, 6.281], [1.92, 7.674, 7.64], [1.901, 1.912, 8.994], [0.001, 1.895, 10.363], [7.66, 3.814, 0.716], [1.935, 3.822, 2.125], [1.93, 5.801, 3.517], [-0.001, 5.789, 4.896], [0.01, 3.863, 6.283], [1.944, 3.848, 7.673], [1.927, 5.77, 9.022], [0.028, 5.787, 10.391], [3.806, 7.678, 0.662], [5.746, 7.68, 2.044], [5.72, 1.933, 3.493], [3.811, 1.915, 4.912], [3.837, 0.005, 6.276], [5.762, 0.019, 7.614], [5.782, 1.906, 8.992], [3.841, 1.889, 10.376], [3.863, 3.848, 0.664], [5.746, 3.845, 2.102], [5.752, 5.751, 3.511], [3.841, 5.766, 4.932], [3.83, 3.835, 6.277], [5.738, 3.821, 7.646], [5.754, 5.776, 9.021], [3.812, 5.791, 10.404], [0.03, 0.007, 11.758], [1.915, 0.022, 13.16], [1.935, 1.884, 14.573], [0.028, 1.908, 15.993], [7.666, 3.835, 11.753], [1.912, 3.82, 13.21], [1.908, 5.802, 14.599], [0.005, 5.771, 16.023], [3.811, 7.661, 11.79], [5.767, 7.672, 13.141], [5.745, 1.941, 14.57], [3.813, 1.932, 15.953], [3.859, 3.864, 11.786], [5.773, 3.85, 13.177], [5.775, 5.74, 14.607], [3.836, 5.748, 15.982], [-0.002, -0.021, 17.4], [1.908, -0.002, 18.753], [1.92, 1.922, 20.099], [0.003, 1.922, 21.463], [0.002, 0.029, 22.845], [1.923, 0.013, 24.191], [1.92, 1.923, 25.562], [0.003, 1.92, 26.929], [0.035, 3.859, 17.362], [1.931, 3.841, 18.733], [1.948, 5.758, 20.091], [0.001, 5.76, 21.47], [7.682, 3.812, 22.841], [1.919, 3.829, 24.184], [1.916, 5.76, 25.513], [0.003, 5.763, 26.927], [3.843, 0.007, 17.359], [5.774, 0.004, 18.757], [5.762, 1.905, 20.119], [3.838, 1.918, 21.462], [3.839, 0.007, 22.829], [5.759, 0.013, 24.192], [5.762, 1.925, 25.567], [3.838, 1.943, 26.908], [3.805, 3.832, 17.322], [5.751, 3.836, 18.712], [5.733, 5.776, 20.102], [3.839, 5.764, 21.477], [3.841, 3.833, 22.825], [5.763, 3.828, 24.185], [5.766, 5.758, 25.518], [3.838, 5.737, 26.905], [0.002, 0.025, 28.314], [1.898, 0.012, 29.689], [1.915, 1.922, 31.055], [0.006, 1.896, 32.426], [0.02, 3.816, 28.303], [1.921, 3.827, 29.672], [1.936, 5.759, 31.012], [0.011, 5.788, 32.419], [3.84, 0.03, 28.313], [5.785, 0.011, 29.685], [5.768, 1.886, 31.08], [3.836, 1.894, 32.408], [3.821, 3.813, 28.301], [5.761, 3.83, 29.691], [5.747, 5.796, 31.046], [3.83, 5.791, 32.389]]}, "run_times": ["r²SCAN+rVV10 relaxation of a strained layer in VASP, 2 runs (32 atoms): 696 to 1,036 s each on 16 vCPUs (AMD EPYC).", "r²SCAN and HSE06 levels of a strained layer in VASP, 2 runs (32 atoms): 755 to 1,057 s each on 16 vCPUs (AMD EPYC, Intel Xeon).", "r²SCAN levels of a strained layer, without and with spin–orbit coupling, in VASP, 2 runs (32 atoms): 309 to 632 s each on 16 vCPUs (Intel Xeon).", "r²SCAN relaxation of the superlattice in VASP (96 atoms): 372 s on 60 vCPUs (AMD EPYC)."]}